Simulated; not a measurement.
{"formula": "Zn4Si2O7(OH)2·H2O", "space_group": "Imm2", "property": "a first look at the mean thermal expansion and, from orthorhombic up, each axis's", "method": {"name": "quasi-harmonic phonons in a learned potential, starting from the crystal as relaxed in r²SCAN", "program": "the learned potential PET-OMat", "settings": {"potential": "PET-OMat"}, "in_general": "The potential, not DFT, relaxes the crystal, whose phonons are calculated with it pulled and pushed. Grüneisen's relation gives the expansion, at the volume of 0 K. A potential's phonons can change erratically with strain. Which axis expands most is often wrong. The potential gives the forces and stresses. Our own scripts relax the crystal and take its compliance and force constants by finite differences, phonopy interpolates those, and the scripts sum over the modes."}, "caution": "Some of these results are doubtful; see the notes after them.", "values": {"mean_linear_thermal_expansion_at_300_K_by_a_learned_potential_in_10⁻⁶/K": null, "mean_linear_thermal_expansion_from_300_to_1000_K_by_a_learned_potential_in_10⁻⁶/K": null, "mean_Grüneisen_parameter_at_300_K_by_a_learned_potential": null, "thermal_pressure_coefficient_at_300_K_by_a_learned_potential_in_MPa/K": null, "Reuss_bulk_modulus_at_300_K_by_a_learned_potential_in_GPa": null, "heat_capacity_at_constant_pressure_at_300_K_by_a_learned_potential_in_J/(K·mol_of_atoms)": null, "thermal_expansion_along_a_at_300_K_by_a_learned_potential_in_10⁻⁶/K": null, "thermal_expansion_along_b_at_300_K_by_a_learned_potential_in_10⁻⁶/K": null, "thermal_expansion_along_c_at_300_K_by_a_learned_potential_in_10⁻⁶/K": null}, "structure": {"cell": {"a": 8.423, "b": 10.719, "c": 5.089}, "sites": [["Zn", "8e", 0.2029, 0.1623, 0], ["H", "4c", 0.3777, 0, 0.1736], ["H", "4c", 0.411, 0, 0.6482], ["Si", "4d", 0, 0.1465, 0.507], ["O", "2a", 0, 0, 0.5937], ["O", "2b", 0, 0.5, 0.027], ["O", "4c", 0.3041, 0, 0.0277], ["O", "4d", 0, 0.165, 0.1911], ["O", "8e", 0.1599, 0.2061, 0.6343]], "relaxed_in": "r²SCAN", "starting_structure": "a measured one from the Crystallography Open Database"}, "notes_on_the_results": {"notes": ["Thermal expansion, quasi-harmonic to first order, in the learned potential PET-OMat, which learned PBE: not settled, since on a structure that the potential relaxed and DFT didn't, the crystal's phonons, averaged over its pulls and pushes, have an imaginary mode of 108i cm⁻¹ at q = (0.04, 0, 0.54), which has 73% of its kinetic energy on O. It may be unstable, or turn so under a slight strain, but a potential can also invent such a mode. Here q is in the reciprocal axes of the conventional cell."]}, "run_times": {"this_calculation": ["The learned potential PET-OMat, relaxation (20 atoms): 16 s on 4 vCPUs (AMD EPYC).", "The learned potential PET-OMat, relaxation, and quasi-harmonic phonons in supercells (20-atom unit cell): 3.8 min on 4 vCPUs (Intel Xeon).", "Together these used 16 vCPU-minutes."]}}